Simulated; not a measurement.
{"formula": "CaV2O6", "space_group": "C2/m", "property": "point defect", "of": {"defect": "Li on Ca's site"}, "method": {"name": "HSE06 supercell at one k-point, with the atoms held where r²SCAN left them after a search in PBEsol, and corrected for its size", "program": "VASP 6.6.1, with our DFT code for the band gap and the permittivities, and pydefect 0.10.1 for the correction", "known_error": "Only two deep acceptors' levels were checked, which were 0.06 and 0.13 eV deeper than measured; it binds localised holes less deeply than our study in r²SCAN, by up to 2 eV in the widest gaps."}, "notes": ["Charges from +1 to −1 were calculated, in a supercell of 54 atoms whose images lie 9.5 Å apart. There, at one mean-value k-point, away from Γ, VASP relaxed eleven defect structures with PBEsol, and then, with r²SCAN, the best at each charge that the defect held. A relaxation stops, often at its first step in the second functional, once it is predicted to gain under 4 meV more in the first or 8 meV in the second, and that gain is counted. One that runs out of steps may have up to 50 meV left. The size correction (after Kumagai and Oba) uses a static permittivity of 7.4 to 17.5 by axis.", "Only the nearest neighbours are listed, so longer bonds may be left out.", "In such a compound of V, HSE06's gap may be too wide as well as too narrow, and the levels' depths err with it.", "The remaining notes are on the crystal's structure and ground state.", "A crystal with this formula and space group has been made, but this one began from another, predicted structure, and needn't have the same arrangement of atoms.", "In our tests on thirteen oxides of pentavalent V, the gap in r²SCAN was from 13% narrower than the measured one to 30% wider, and more often wider."], "caution": "Some of these results are doubtful; see the notes after them.", "structure": {"cell": {"a": 10.111, "b": 3.636, "c": 7.131, "beta": 103.51}, "sites": [["Ca", "2a", 0, 0, 0], ["V", "4i", 0.2362, 0, 0.6712], ["O", "4i", 0.0901, 0, 0.7282], ["O", "4i", 0.246, 0, 0.3964], ["O", "4i", 0.36, 0, 0.874]], "relaxed_in": "r²SCAN", "starting_structure": "a calculated one from the Alexandria database"}, "values": {"host_band_gap_eV": 4.51, "stable_charges": [0, -1], "further_charges_may_be_stable": true, "transition_levels": [{"charges": "0/-1", "above_valence_band_eV": 0.75, "below_conduction_band_eV": 3.75}]}, "ground_state": {"method": "r²SCAN", "program": "our DFT code", "energy_above_hull_meV_per_atom": 0, "magnetic_order": "none"}, "notes_on_the_results": {"notes": ["VASP then ran HSE06 on two of the defect's structures and on the perfect cell, with the atoms held. Those are the states that were stable in r²SCAN or might become so, and the hybrid hasn't tested any other charge. The valence-band top is the perfect cell's highest level, moved by r²SCAN's step from its k-point to the true top, and the gap of 4.5 eV is HSE06's by our DFT code.", "As the Fermi level rises through the gap, the defect's charge goes from 0 to −1. (0/−1) lies 0.75 eV above the valence-band top and 3.75 eV below the conduction-band bottom. No positive state was found to be stable in the gap (but no starting structure put a second hole into the first one's distortion).", "Counting from the valence-band top, the study from r²SCAN's energies, in the same gap, has (0/−1) at 1.06 eV. That study's energy at a charge of 0 isn't plain r²SCAN's, whose self-interaction tends to spread a carrier. The trapped hole's energy is taken from its orbital, as calculated in the same structure without that carrier.", "At a charge of −1, it has 6 O at 2.19 to 2.35 Å, where Ca had 6 O at 2.34 Å. At a charge of 0, with one unpaired electron and 91% of the atoms' spin on two O and one V, it has 6 O at 2.10 to 2.47 Å, where Ca had 6 O at 2.34 Å.", "At a charge of 0, HSE06 leaves a force of 1.2 eV/Å, net of any in the perfect cell, on an atom, so that state might gain up to some tenths of an eV by relaxing. With self-interaction taken out, the study in r²SCAN traps a hole 1.06 eV from the valence-band top, at a charge of 0. Methods can differ by half an eV or more on such a carrier, even on one structure."]}, "run_times": {"this_property": ["Our DFT code, r²SCAN single point (9 atoms, 100 k-points): 7 s on 4 vCPUs (AMD EPYC).", "Our DFT code, HSE06 single point with band energies (9 atoms, 50 k-points, bands at 4 k-points): 43 s on 16 vCPUs (AMD EPYC).", "Our DFT code, r²SCAN single point with band energies (9 atoms, 162 k-points, bands at 4 k-points): 7 s on 4 vCPUs (AMD EPYC).", "Our DFT code, r²SCAN DFPT Γ-point phonons, permittivity and Born charges with their ground state (9 atoms, 100 k-points, further k-points of its own for the field's response): 17 s on 16 vCPUs (AMD EPYC).", "pydefect, finite-size charge corrections, 18 runs: 2 to 3 s each on 4 vCPUs, summing to 38 s.", "Its runs, timed or not, include those on the perfect crystal, and the semilocal search for the defect's structures."]}}